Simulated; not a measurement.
{"subject": "A step of wet etching: the Ge–O bond of Ge(OH)F₂–OGe(OH)₃, attacked in water by HF, with 3 further water molecules", "context": "The cluster is a free molecule that stands for one site of GeO₂, with no lattice to hold it. The etchant is met in dilute HF. Clusters and etchants are crossed systematically, so this needn't be a workable etch, and one step's rate isn't a film's etch rate.", "cluster_smiles": "[OH][Ge]([OH])([OH])[O:2][Ge:1]([OH])([F])[F]", "etchant_smiles": "[FH:3]", "numbered_atoms": "1 is the centre, 2 leaves it, and 3 or an atom like it attacks. Protons on N, O, S and halogens are free to move, so the names are of the starting forms.", "total_charge": 0, "method": {"search": "A learned potential (OrbMol-v2), with a correction for the solvent that we fitted to DFT, searched at random for the complexes, intermediates and saddles, with protons passing directly or by way of the other molecules. It kept only paths on which the named etchant breaks the named bond, though a water may bind the centre too, and which leave the cluster's other bonds whole. So an attack by another of the molecules, on another bond or on a capping group may be faster. Most of that search ran on a quicker network that we taught to copy the potential, which then refined the lowest. All structures are closed shells, so no path by way of radicals, or of the solid's own electrons and holes, was searched.", "structures_and_vibrations": "B3LYP-D4 in PySCF, in a C-PCM continuum of water with SMD's radii (but at least 2 Å for metals), then converged the lowest candidates, followed each saddle downhill to both its ends by relaxations in short steps, and gave the vibrations, by differences of its forces. Its basis is def2-SVP on H to F, and def2-TZVP on heavier atoms without the main groups' f functions, with diffuse functions on N, chalcogens and halogens. Every structure, vibration and energy here is from DFT or beyond. ", "energies": "Final energies are single points by PySCF, in the def2-TZVPD basis with density fitting, in SMD's continuum of water at 25 °C, with SMD18's radii for Br and I and at least 2 Å for each metal. Elements past Kr have def2's scalar-relativistic core potentials, and there is no other relativity, no spin–orbit coupling and no counterpoise correction. The second continuum is C-PCM, with 1.2 times the van der Waals radii (1.32 Å for H, and at least 2.4 Å for metals) and no surface tensions. The values in a vacuum are on the same structures. There most ions with two or more negative charges don't bind their last electrons, which only the basis holds in. CCSD(T) is a composite estimate of its basis limit in a vacuum, with ωB97M-V's solvation energy added: Hartree–Fock in quadruple zeta, MP2's correlation extrapolated from triple and quadruple zeta (both by PySCF), and Psi4's DLPNO-CCSD(T) less its local MP2 in triple zeta, with its normal cut-offs, but for a tight one on pairs and looser ones on triples. The bases are jun-cc-pV(n+d)Z for H, B to F and Al to Cl, cc-pwCVnZ for the d block, and aug-cc-pwCVnZ less its highest diffuse shell for the heavier p block, with core potentials from Cu on. The d block's outer cores and the heavier p block's d shells are correlated, and other cores are frozen. On 14 small reactions of ours, the local approximation was 0.014 eV (0.6% of their mean size) from canonical CCSD(T) on average, and at most 0.04 eV (3%), and bound every complex a little too weakly.", "charges_and_bond_orders": "Charges, Wiberg's bond orders (both in intrinsic atomic orbitals) and frontier levels are ωB97M-V's in SMD. Atoms are numbered by their lines in that point's own structure, and angles are in degrees.", "free_energies": "A free energy adds to each method's energy the zero-point and thermal terms of a rigid rotor and harmonic oscillator, with Grimme's free-rotor entropy for soft modes, at 1 mol/L. Each state is the lowest arrangement that was found for it, with no symmetry number or entropy of conformers, so values are for one bond. Changes of conformer and of hydrogen bonds, the moves of protons away from an intermediate's centre or within the reactants' and products' complexes, and a metal's uptake of water are all taken to be fast.", "barriers_and_rates": "The barrier is the largest rise in free energy along the path, from the separate reactants, their complex, or any intermediate that is reached before that rise's top. B3LYP-D4, with estimated thermal terms, judges which minima off the path are so reached. But where such a minimum seemed deep enough to raise the barrier, and its way in lay within about 30 kJ/mol of that top, ωB97M-V at 25 °C settles it for all methods. Every method's barrier is along the path that is lowest by ωB97M-V, which needn't be its own lowest. Rates are Eyring's, with no tunnelling or recrossing. The continuum is that of pure water at 25 °C at every temperature, which is a rough stand-in for a hot or concentrated bath, and its own entropy is counted in the energy. Bringing molecules together costs a gas's entropy here, so a barrier from the separate reactants probably grows too fast with temperature, by roughly 15 kJ/mol in 100 K, and these rates give no reliable activation energy."}, "known_errors": "These calculations missed their check against measurements, in every method. On 31 measured rates of molecules in water, ωB97M-V's barriers are 13 kJ/mol (17%) off on average, which is over a hundredfold in rate. It orders 49 of 53 clearly different pairs of molecules' rates rightly, but its differences are about as far off as the measured ones are large. Against 19 etch rates of Si, Ge and their compounds, each taken as one site's barrier, it's 27 kJ/mol (30%) off, and orders only 16 of 21 clear pairs rightly, so it doesn't predict selectivities. Its 22 activation energies are 30 kJ/mol (51%) too low on average. No molecule tested an oxidation, fluoride's attack on Si, or any bond of Si or Ge but Si–O, and nothing tested HfO₂, ZrO₂, a low-k film or any III–V compound but AlN. In our own tests, three new searches in place of the one, with an earlier and less thorough way of following them up, moved 102 barriers by 4 kJ/mol (6%) on average, 13 of them by over 10, and by at most 26. Converging and vibrating the structures again in a triple-zeta basis on every atom moved 21 smaller cases' barriers by 1.2 kJ/mol (1.4%) on average, and by at most 4. The forces leave out the grid's response. Adding it, on a finer grid, moved 34 structures' free energies by 0.3 kJ/mol on average (0.4% of a typical barrier), and by at most 3.", "separate_reactants": {"about": "The zero of every level is the cluster alone at 1 mol/L, and the etchant together with its waters at 1 mol/L, each in the continuum.", "cluster": {"centre": "Ge6", "centre's_charge": 1.93, "centre's_neighbours": [{"atoms": "Ge6–O5", "group": "O(Ge), which leaves", "length_ang": 1.744, "bond_order": 0.81, "charge": -0.93, "hydrogen_bonds_accepted": 0}, {"atoms": "Ge6–O7", "group": "OH", "length_ang": 1.748, "bond_order": 0.84, "charge": -0.85, "hydrogen_bonds_accepted": 0, "angle_from_the_leaving_atom": 116}, {"atoms": "Ge6–F8", "group": "F", "length_ang": 1.743, "bond_order": 0.66, "charge": -0.56, "hydrogen_bonds_accepted": 0, "angle_from_the_leaving_atom": 109}, {"atoms": "Ge6–F9", "group": "F", "length_ang": 1.743, "bond_order": 0.66, "charge": -0.56, "hydrogen_bonds_accepted": 0, "angle_from_the_leaving_atom": 109}], "highest_filled_eV": -11.834, "lowest_empty_eV": 0.114}, "etchant_with_its_waters": {"molecules": "HF + 3 H₂O", "highest_filled_eV": -11.694}}, "mechanism": "associative: the centre takes a new group, and the bond breaks afterwards", "lowest_path_found": [{"point": "the reactants' complex", "molecules": "Ge₂H₄O₅F₂ + F⁻ + H₃O⁺ + 2 H₂O", "free_energy_at_25_C_kJ_per_mol": {"ωB97M-V": 20.4, "PBE0-D3(BJ)": 12.6, "r²SCAN-D4": 7.6, "LC-ωPBE-D3(BJ)": 19.7}, "energy_without_thermal_terms_by_ωB97M-V_kJ_per_mol": -51.0, "centre": "Ge6", "centre's_charge": 1.91, "centre's_neighbours": [{"atoms": "Ge6–O5", "group": "O(Ge), which leaves", "length_ang": 1.738, "bond_order": 0.81, "charge": -0.92, "hydrogen_bonds_accepted": 0}, {"atoms": "Ge6–O7", "group": "OH", "length_ang": 1.733, "bond_order": 0.89, "charge": -0.87, "hydrogen_bonds_accepted": 0, "angle_from_the_leaving_atom": 121}, {"atoms": "Ge6–F8", "group": "F", "length_ang": 1.743, "bond_order": 0.66, "charge": -0.56, "hydrogen_bonds_accepted": 0, "angle_from_the_leaving_atom": 107}, {"atoms": "Ge6–F9", "group": "F", "length_ang": 1.76, "bond_order": 0.61, "charge": -0.55, "hydrogen_bonds_accepted": 1, "angle_from_the_leaving_atom": 107}]}, {"point": "saddle 1", "what": "Between the two ends of its descents, Ge6–F10 forms and H18 moves from F10 to O13.", "unstable_mode_per_cm": "57i", "that_mode_mostly_changes": ["Ge6–F10"], "free_energy_at_25_C_kJ_per_mol": {"ωB97M-V": 16.8, "PBE0-D3(BJ)": 17.3, "r²SCAN-D4": 8.0, "LC-ωPBE-D3(BJ)": 21.2, "ωB97M-V in C-PCM": 17.0}, "energy_without_thermal_terms_by_ωB97M-V_kJ_per_mol": -47.9, "note": "By ωB97M-V, with the thermal terms, it lies under a neighbouring minimum, and so is no barrier from that side.", "centre": "Ge6", "centre's_charge": 1.89, "centre's_neighbours": [{"atoms": "Ge6–O5", "group": "O(Ge), which leaves", "length_ang": 1.741, "bond_order": 0.8, "charge": -0.92, "hydrogen_bonds_accepted": 0}, {"atoms": "Ge6–O7", "group": "OH", "length_ang": 1.739, "bond_order": 0.86, "charge": -0.87, "hydrogen_bonds_accepted": 0, "angle_from_the_leaving_atom": 122}, {"atoms": "Ge6–F8", "group": "F", "length_ang": 1.746, "bond_order": 0.64, "charge": -0.56, "hydrogen_bonds_accepted": 0, "angle_from_the_leaving_atom": 113}, {"atoms": "Ge6–F9", "group": "F", "length_ang": 1.762, "bond_order": 0.62, "charge": -0.58, "hydrogen_bonds_accepted": 0, "angle_from_the_leaving_atom": 101}, {"atoms": "Ge6–F10", "group": "FH", "length_ang": 2.723, "bond_order": 0.08, "charge": -0.57, "hydrogen_bonds_accepted": 1, "angle_from_the_leaving_atom": 81}], "other_changing_bonds": [{"atoms": "F10–H18", "length_ang": 1.103, "bond_order": 0.45}, {"atoms": "O13–H18", "length_ang": 1.255, "bond_order": 0.38}]}, {"point": "intermediate 1", "what": "an adduct", "molecules": "Ge₂H₄O₅F₃⁻ + H₃O⁺ + 2 H₂O", "free_energy_at_25_C_kJ_per_mol": {"ωB97M-V": -17.9, "PBE0-D3(BJ)": -16.1, "r²SCAN-D4": -29.1, "LC-ωPBE-D3(BJ)": -13.8, "ωB97M-V in C-PCM": -8.7}, "energy_without_thermal_terms_by_ωB97M-V_kJ_per_mol": -95.6, "centre": "Ge6", "centre's_charge": 1.86, "centre's_neighbours": [{"atoms": "Ge6–O5", "group": "O(Ge), which leaves", "length_ang": 1.786, "bond_order": 0.71, "charge": -0.93, "hydrogen_bonds_accepted": 0}, {"atoms": "Ge6–O7", "group": "OH", "length_ang": 1.795, "bond_order": 0.73, "charge": -0.84, "hydrogen_bonds_accepted": 1, "angle_from_the_leaving_atom": 123}, {"atoms": "Ge6–F8", "group": "F", "length_ang": 1.771, "bond_order": 0.61, "charge": -0.58, "hydrogen_bonds_accepted": 0, "angle_from_the_leaving_atom": 116}, {"atoms": "Ge6–F9", "group": "F", "length_ang": 1.842, "bond_order": 0.5, "charge": -0.61, "hydrogen_bonds_accepted": 1, "angle_from_the_leaving_atom": 93}, {"atoms": "Ge6–F10", "group": "F", "length_ang": 1.854, "bond_order": 0.48, "charge": -0.6, "hydrogen_bonds_accepted": 1, "angle_from_the_leaving_atom": 90}]}, {"point": "saddle 2", "what": "Between the two ends of its descents, Ge6–O12 forms.", "unstable_mode_per_cm": "62i", "that_mode_mostly_changes": ["Ge6–O12"], "free_energy_at_25_C_kJ_per_mol": {"ωB97M-V": 8.9, "PBE0-D3(BJ)": 16.9, "r²SCAN-D4": 0.4, "LC-ωPBE-D3(BJ)": 15.8, "ωB97M-V in C-PCM": 16.4}, "energy_without_thermal_terms_by_ωB97M-V_kJ_per_mol": -67.0, "centre": "Ge6", "centre's_charge": 1.85, "centre's_neighbours": [{"atoms": "Ge6–O5", "group": "O(Ge), which leaves", "length_ang": 1.802, "bond_order": 0.69, "charge": -0.94, "hydrogen_bonds_accepted": 0}, {"atoms": "Ge6–O7", "group": "OH", "length_ang": 1.809, "bond_order": 0.67, "charge": -0.83, "hydrogen_bonds_accepted": 1, "angle_from_the_leaving_atom": 104}, {"atoms": "Ge6–F8", "group": "F", "length_ang": 1.812, "bond_order": 0.55, "charge": -0.62, "hydrogen_bonds_accepted": 0, "angle_from_the_leaving_atom": 88}, {"atoms": "Ge6–F9", "group": "F", "length_ang": 1.792, "bond_order": 0.59, "charge": -0.59, "hydrogen_bonds_accepted": 0, "angle_from_the_leaving_atom": 148}, {"atoms": "Ge6–F10", "group": "F", "length_ang": 1.843, "bond_order": 0.5, "charge": -0.61, "hydrogen_bonds_accepted": 0, "angle_from_the_leaving_atom": 90}, {"atoms": "Ge6–O12", "group": "OH₂", "length_ang": 3.107, "bond_order": 0.04, "charge": -0.74, "hydrogen_bonds_accepted": 1, "angle_from_the_leaving_atom": 72}]}, {"point": "intermediate 2", "what": "an adduct", "molecules": "Ge₂H₆O₆F₃⁻ + H₃O⁺ + H₂O", "free_energy_at_25_C_kJ_per_mol": {"ωB97M-V": -18.2, "PBE0-D3(BJ)": -9.1, "r²SCAN-D4": -31.9, "LC-ωPBE-D3(BJ)": -12.5, "ωB97M-V in C-PCM": -15.8}, "energy_without_thermal_terms_by_ωB97M-V_kJ_per_mol": -91.3, "centre": "Ge6", "centre's_charge": 1.81, "centre's_neighbours": [{"atoms": "Ge6–O5", "group": "O(Ge), which leaves", "length_ang": 1.862, "bond_order": 0.58, "charge": -0.93, "hydrogen_bonds_accepted": 1}, {"atoms": "Ge6–O7", "group": "OH₂", "length_ang": 2.068, "bond_order": 0.36, "charge": -0.67, "hydrogen_bonds_accepted": 0, "angle_from_the_leaving_atom": 90}, {"atoms": "Ge6–F8", "group": "F", "length_ang": 1.838, "bond_order": 0.49, "charge": -0.62, "hydrogen_bonds_accepted": 0, "angle_from_the_leaving_atom": 90}, {"atoms": "Ge6–F9", "group": "F", "length_ang": 1.818, "bond_order": 0.53, "charge": -0.63, "hydrogen_bonds_accepted": 0, "angle_from_the_leaving_atom": 90}, {"atoms": "Ge6–F10", "group": "F", "length_ang": 1.818, "bond_order": 0.54, "charge": -0.62, "hydrogen_bonds_accepted": 0, "angle_from_the_leaving_atom": 176}, {"atoms": "Ge6–O11", "group": "OH", "length_ang": 1.865, "bond_order": 0.58, "charge": -0.8, "hydrogen_bonds_accepted": 1, "angle_from_the_leaving_atom": 92}]}, {"point": "saddle 3", "what": "Between the two ends of its descents, H24 moves from O13 to O5.", "unstable_mode_per_cm": "282i", "that_mode_mostly_changes": ["O13–H24", "O5–H24"], "free_energy_at_25_C_kJ_per_mol": {"ωB97M-V": -15.0, "PBE0-D3(BJ)": -5.5, "r²SCAN-D4": -27.5, "LC-ωPBE-D3(BJ)": -9.0, "ωB97M-V in C-PCM": -15.4}, "energy_without_thermal_terms_by_ωB97M-V_kJ_per_mol": -84.1, "note": "By ωB97M-V, with the thermal terms, it lies under a neighbouring minimum, and so is no barrier from that side.", "centre": "Ge6", "centre's_charge": 1.82, "centre's_neighbours": [{"atoms": "Ge6–O5", "group": "OH(Ge), which leaves", "length_ang": 1.946, "bond_order": 0.46, "charge": -0.83, "hydrogen_bonds_accepted": 0}, {"atoms": "Ge6–O7", "group": "OH₂", "length_ang": 2.056, "bond_order": 0.38, "charge": -0.67, "hydrogen_bonds_accepted": 0, "angle_from_the_leaving_atom": 84}, {"atoms": "Ge6–F8", "group": "F", "length_ang": 1.838, "bond_order": 0.5, "charge": -0.61, "hydrogen_bonds_accepted": 1, "angle_from_the_leaving_atom": 86}, {"atoms": "Ge6–F9", "group": "F", "length_ang": 1.801, "bond_order": 0.54, "charge": -0.62, "hydrogen_bonds_accepted": 0, "angle_from_the_leaving_atom": 88}, {"atoms": "Ge6–F10", "group": "F", "length_ang": 1.812, "bond_order": 0.54, "charge": -0.62, "hydrogen_bonds_accepted": 0, "angle_from_the_leaving_atom": 167}, {"atoms": "Ge6–O11", "group": "OH", "length_ang": 1.824, "bond_order": 0.66, "charge": -0.85, "hydrogen_bonds_accepted": 1, "angle_from_the_leaving_atom": 96}], "other_changing_bonds": [{"atoms": "O5–H24", "length_ang": 1.147, "bond_order": 0.47}, {"atoms": "O13–H24", "length_ang": 1.276, "bond_order": 0.35}]}, {"point": "intermediate 3", "what": "an adduct", "molecules": "Ge₂H₇O₆F₃ + 2 H₂O", "free_energy_at_25_C_kJ_per_mol": {"ωB97M-V": -12.7, "PBE0-D3(BJ)": -1.0, "r²SCAN-D4": -19.4, "LC-ωPBE-D3(BJ)": -4.9, "ωB97M-V in C-PCM": -7.4}, "energy_without_thermal_terms_by_ωB97M-V_kJ_per_mol": -88.5, "centre": "Ge6", "centre's_charge": 1.83, "centre's_neighbours": [{"atoms": "Ge6–O5", "group": "OH(Ge), which leaves", "length_ang": 2.012, "bond_order": 0.39, "charge": -0.78, "hydrogen_bonds_accepted": 0}, {"atoms": "Ge6–O7", "group": "OH₂", "length_ang": 2.002, "bond_order": 0.41, "charge": -0.69, "hydrogen_bonds_accepted": 0, "angle_from_the_leaving_atom": 87}, {"atoms": "Ge6–F8", "group": "F", "length_ang": 1.804, "bond_order": 0.55, "charge": -0.62, "hydrogen_bonds_accepted": 0, "angle_from_the_leaving_atom": 90}, {"atoms": "Ge6–F9", "group": "F", "length_ang": 1.811, "bond_order": 0.54, "charge": -0.61, "hydrogen_bonds_accepted": 0, "angle_from_the_leaving_atom": 84}, {"atoms": "Ge6–F10", "group": "F", "length_ang": 1.809, "bond_order": 0.54, "charge": -0.62, "hydrogen_bonds_accepted": 0, "angle_from_the_leaving_atom": 173}, {"atoms": "Ge6–O12", "group": "OH", "length_ang": 1.832, "bond_order": 0.64, "charge": -0.86, "hydrogen_bonds_accepted": 1, "angle_from_the_leaving_atom": 89}]}, {"point": "saddle 4", "what": "Between the two ends of its descents, H19 moves from O12 to O11.", "unstable_mode_per_cm": "519i", "that_mode_mostly_changes": ["O11–H19", "O12–H19"], "free_energy_at_25_C_kJ_per_mol": {"ωB97M-V": -7.7, "PBE0-D3(BJ)": -1.3, "r²SCAN-D4": -20.0, "LC-ωPBE-D3(BJ)": -2.8, "ωB97M-V in C-PCM": -0.2}, "energy_without_thermal_terms_by_ωB97M-V_kJ_per_mol": -76.4, "note": "By ωB97M-V, with the thermal terms, it lies under a neighbouring minimum, and so is no barrier from that side.", "centre": "Ge6", "centre's_charge": 1.82, "centre's_neighbours": [{"atoms": "Ge6–O5", "group": "OH(Ge), which leaves", "length_ang": 2.104, "bond_order": 0.32, "charge": -0.77, "hydrogen_bonds_accepted": 0}, {"atoms": "Ge6–O7", "group": "OH", "length_ang": 1.837, "bond_order": 0.64, "charge": -0.85, "hydrogen_bonds_accepted": 1, "angle_from_the_leaving_atom": 89}, {"atoms": "Ge6–F8", "group": "F", "length_ang": 1.813, "bond_order": 0.54, "charge": -0.62, "hydrogen_bonds_accepted": 0, "angle_from_the_leaving_atom": 86}, {"atoms": "Ge6–F9", "group": "F", "length_ang": 1.804, "bond_order": 0.55, "charge": -0.62, "hydrogen_bonds_accepted": 0, "angle_from_the_leaving_atom": 174}, {"atoms": "Ge6–F10", "group": "F", "length_ang": 1.828, "bond_order": 0.51, "charge": -0.59, "hydrogen_bonds_accepted": 1, "angle_from_the_leaving_atom": 82}, {"atoms": "Ge6–O12", "group": "OH₂", "length_ang": 1.903, "bond_order": 0.52, "charge": -0.74, "hydrogen_bonds_accepted": 0, "angle_from_the_leaving_atom": 88}], "other_changing_bonds": [{"atoms": "O11–H19", "length_ang": 1.222, "bond_order": 0.41}, {"atoms": "O12–H19", "length_ang": 1.195, "bond_order": 0.43}]}, {"point": "intermediate 4", "what": "an adduct", "molecules": "Ge₂H₆O₆F₃⁻ + H₃O⁺ + H₂O", "free_energy_at_25_C_kJ_per_mol": {"ωB97M-V": -2.9, "PBE0-D3(BJ)": 3.6, "r²SCAN-D4": -15.1, "LC-ωPBE-D3(BJ)": 2.7, "ωB97M-V in C-PCM": 7.8}, "energy_without_thermal_terms_by_ωB97M-V_kJ_per_mol": -77.0, "centre": "Ge6", "centre's_charge": 1.81, "centre's_neighbours": [{"atoms": "Ge6–O5", "group": "OH(Ge), which leaves", "length_ang": 2.141, "bond_order": 0.29, "charge": -0.78, "hydrogen_bonds_accepted": 0}, {"atoms": "Ge6–O7", "group": "OH", "length_ang": 1.846, "bond_order": 0.63, "charge": -0.86, "hydrogen_bonds_accepted": 1, "angle_from_the_leaving_atom": 88}, {"atoms": "Ge6–F8", "group": "F", "length_ang": 1.809, "bond_order": 0.55, "charge": -0.62, "hydrogen_bonds_accepted": 0, "angle_from_the_leaving_atom": 174}, {"atoms": "Ge6–F9", "group": "F", "length_ang": 1.821, "bond_order": 0.54, "charge": -0.62, "hydrogen_bonds_accepted": 0, "angle_from_the_leaving_atom": 84}, {"atoms": "Ge6–F10", "group": "F", "length_ang": 1.837, "bond_order": 0.5, "charge": -0.59, "hydrogen_bonds_accepted": 1, "angle_from_the_leaving_atom": 82}, {"atoms": "Ge6–O12", "group": "OH", "length_ang": 1.863, "bond_order": 0.58, "charge": -0.81, "hydrogen_bonds_accepted": 1, "angle_from_the_leaving_atom": 88}]}, {"point": "saddle 5", "what": "Between the two ends of its descents, Ge6–O5 breaks.", "unstable_mode_per_cm": "46i", "that_mode_mostly_changes": ["O5–Ge6"], "free_energy_at_25_C_kJ_per_mol": {"ωB97M-V": 12.3, "PBE0-D3(BJ)": 17.3, "r²SCAN-D4": 1.0, "LC-ωPBE-D3(BJ)": 18.6, "ωB97M-V in C-PCM": 20.2}, "energy_without_thermal_terms_by_ωB97M-V_kJ_per_mol": -66.7, "centre": "Ge6", "centre's_charge": 1.84, "centre's_neighbours": [{"atoms": "Ge6–O5", "group": "OH(Ge), which leaves", "length_ang": 2.727, "bond_order": 0.09, "charge": -0.83, "hydrogen_bonds_accepted": 0}, {"atoms": "Ge6–O7", "group": "OH", "length_ang": 1.81, "bond_order": 0.7, "charge": -0.83, "hydrogen_bonds_accepted": 1, "angle_from_the_leaving_atom": 75}, {"atoms": "Ge6–F8", "group": "F", "length_ang": 1.851, "bond_order": 0.48, "charge": -0.58, "hydrogen_bonds_accepted": 1, "angle_from_the_leaving_atom": 86}, {"atoms": "Ge6–F9", "group": "F", "length_ang": 1.783, "bond_order": 0.58, "charge": -0.6, "hydrogen_bonds_accepted": 0, "angle_from_the_leaving_atom": 178}, {"atoms": "Ge6–F10", "group": "F", "length_ang": 1.833, "bond_order": 0.52, "charge": -0.63, "hydrogen_bonds_accepted": 0, "angle_from_the_leaving_atom": 87}, {"atoms": "Ge6–O12", "group": "OH", "length_ang": 1.811, "bond_order": 0.7, "charge": -0.83, "hydrogen_bonds_accepted": 1, "angle_from_the_leaving_atom": 78}]}, {"point": "the products' complex", "molecules": "GeH₂O₂F₃⁻ + GeH₄O₄ + H₃O⁺ + H₂O", "free_energy_at_25_C_kJ_per_mol": {"ωB97M-V": -13.3, "PBE0-D3(BJ)": -13.0, "r²SCAN-D4": -24.6, "LC-ωPBE-D3(BJ)": -10.2, "ωB97M-V in C-PCM": 4.2}, "energy_without_thermal_terms_by_ωB97M-V_kJ_per_mol": -89.0, "centre": "Ge6", "centre's_charge": 1.87, "centre's_neighbours": [{"atoms": "Ge6–O5", "group": "OH(Ge), which leaves", "length_ang": 3.928, "bond_order": 0, "charge": -0.89, "hydrogen_bonds_accepted": 0}, {"atoms": "Ge6–O7", "group": "OH", "length_ang": 1.791, "bond_order": 0.73, "charge": -0.82, "hydrogen_bonds_accepted": 1}, {"atoms": "Ge6–F8", "group": "F", "length_ang": 1.845, "bond_order": 0.49, "charge": -0.6, "hydrogen_bonds_accepted": 1}, {"atoms": "Ge6–F9", "group": "F", "length_ang": 1.769, "bond_order": 0.62, "charge": -0.58, "hydrogen_bonds_accepted": 0}, {"atoms": "Ge6–F10", "group": "F", "length_ang": 1.844, "bond_order": 0.5, "charge": -0.6, "hydrogen_bonds_accepted": 1}, {"atoms": "Ge6–O12", "group": "OH", "length_ang": 1.802, "bond_order": 0.7, "charge": -0.81, "hydrogen_bonds_accepted": 1}]}], "barrier": {"at_25_C_kJ_per_mol": {"ωB97M-V": 42.7, "PBE0-D3(BJ)": 36.4, "r²SCAN-D4": 38.6, "LC-ωPBE-D3(BJ)": 41.3, "ωB97M-V in C-PCM": 50.8}, "range_over_the_methods_kJ_per_mol": 14.4, "that_range_as_percent_of_ωB97M-V's_barrier": 34, "by_ωB97M-V_it_runs": "from intermediate 5, a side well that is reached more easily than that top, to saddle 5", "its_parts_by_ωB97M-V_kJ_per_mol": {"energy_in_a_vacuum": 10.8, "the_continuum": 30.8, "zero_point_energy": -1.1, "thermal_enthalpy": -2.8, "minus_T_times_entropy": 4.9}, "the_same_rise_by_the_structures'_B3LYP-D4_kJ_per_mol": 35.8}, "rates": [{"celsius": 25, "barrier_by_ωB97M-V_kJ_per_mol": 42.7, "log10_of_the_rate_per_second_with_1_mol_per_L_of_etchant": {"ωB97M-V": 5.3, "PBE0-D3(BJ)": 6.4, "r²SCAN-D4": 6.0, "LC-ωPBE-D3(BJ)": 5.6, "ωB97M-V in C-PCM": 3.9}}, {"celsius": 80, "barrier_by_ωB97M-V_kJ_per_mol": 43.7, "log10_of_the_rate_per_second_with_1_mol_per_L_of_etchant": {"ωB97M-V": 6.4, "PBE0-D3(BJ)": 7.3, "r²SCAN-D4": 7.0, "LC-ωPBE-D3(BJ)": 6.6, "ωB97M-V in C-PCM": 5.2}}], "another_path": {"mechanism": "associative: the centre takes a new group, and the bond breaks afterwards", "points": ["the reactants' complex", "saddle 1", "intermediate 1", "saddle 2", "intermediate 2", "saddle 3", "intermediate 3", {"point": "saddle 6", "what": "Between the two ends of its descents, Ge6–O5 breaks and H19 moves from O12 to O11.", "unstable_mode_per_cm": "34i", "that_mode_mostly_changes": ["O5–Ge6"], "free_energy_at_25_C_kJ_per_mol": {"ωB97M-V": 16.2, "PBE0-D3(BJ)": 18.2, "r²SCAN-D4": 4.4, "LC-ωPBE-D3(BJ)": 20.7, "ωB97M-V in C-PCM": 24.8}, "energy_without_thermal_terms_by_ωB97M-V_kJ_per_mol": -60.7, "centre": "Ge6", "centre's_charge": 1.87, "centre's_neighbours": [{"atoms": "Ge6–O5", "group": "OH(Ge), which leaves", "length_ang": 3.505, "bond_order": 0, "charge": -0.87, "hydrogen_bonds_accepted": 0}, {"atoms": "Ge6–O7", "group": "OH", "length_ang": 1.812, "bond_order": 0.7, "charge": -0.84, "hydrogen_bonds_accepted": 1, "angle_from_the_leaving_atom": 74}, {"atoms": "Ge6–F8", "group": "F", "length_ang": 1.82, "bond_order": 0.55, "charge": -0.61, "hydrogen_bonds_accepted": 0, "angle_from_the_leaving_atom": 84}, {"atoms": "Ge6–F9", "group": "F", "length_ang": 1.772, "bond_order": 0.6, "charge": -0.59, "hydrogen_bonds_accepted": 0, "angle_from_the_leaving_atom": 176}, {"atoms": "Ge6–F10", "group": "F", "length_ang": 1.805, "bond_order": 0.55, "charge": -0.58, "hydrogen_bonds_accepted": 1, "angle_from_the_leaving_atom": 72}, {"atoms": "Ge6–O12", "group": "OH", "length_ang": 1.844, "bond_order": 0.62, "charge": -0.82, "hydrogen_bonds_accepted": 1, "angle_from_the_leaving_atom": 83}], "other_changing_bonds": [{"atoms": "O11–H19", "length_ang": 1.043, "bond_order": 0.62}, {"atoms": "O12–H19", "length_ang": 1.484, "bond_order": 0.21}]}, "the products' complex"], "barrier_at_25_C_kJ_per_mol": {"ωB97M-V": 46.6, "PBE0-D3(BJ)": 37.3, "r²SCAN-D4": 42.0, "LC-ωPBE-D3(BJ)": 43.5, "ωB97M-V in C-PCM": 55.4}}, "other_minima": [{"point": "intermediate 5", "what": "an adduct", "molecules": "Ge₂H₇O₆F₃ + 2 H₂O", "free_energy_at_25_C_kJ_per_mol": {"ωB97M-V": -30.4, "PBE0-D3(BJ)": -19.1, "r²SCAN-D4": -37.6, "LC-ωPBE-D3(BJ)": -22.7, "ωB97M-V in C-PCM": -30.6}, "energy_without_thermal_terms_by_ωB97M-V_kJ_per_mol": -108.3, "centre": "Ge6", "centre's_charge": 1.83, "centre's_neighbours": [{"atoms": "Ge6–O5", "group": "O(Ge), which leaves", "length_ang": 1.817, "bond_order": 0.64, "charge": -0.95, "hydrogen_bonds_accepted": 0}, {"atoms": "Ge6–O7", "group": "OH₂", "length_ang": 1.974, "bond_order": 0.43, "charge": -0.69, "hydrogen_bonds_accepted": 0, "angle_from_the_leaving_atom": 87}, {"atoms": "Ge6–F8", "group": "F", "length_ang": 1.828, "bond_order": 0.51, "charge": -0.6, "hydrogen_bonds_accepted": 1, "angle_from_the_leaving_atom": 96}, {"atoms": "Ge6–F9", "group": "F", "length_ang": 1.813, "bond_order": 0.54, "charge": -0.62, "hydrogen_bonds_accepted": 0, "angle_from_the_leaving_atom": 170}, {"atoms": "Ge6–F10", "group": "F", "length_ang": 1.803, "bond_order": 0.55, "charge": -0.62, "hydrogen_bonds_accepted": 0, "angle_from_the_leaving_atom": 95}, {"atoms": "Ge6–O12", "group": "OH₂", "length_ang": 2.007, "bond_order": 0.4, "charge": -0.68, "hydrogen_bonds_accepted": 0, "angle_from_the_leaving_atom": 89}]}], "ways_into_side_wells": [{"from": "intermediate 3", "to": "intermediate 5", "point": "saddle 7", "what": "Between the two ends of its descents, H20 moves from O5 to O11 and H23 moves from O11 to O7.", "unstable_mode_per_cm": "549i", "that_mode_mostly_changes": ["O5–H20", "O11–H20"], "free_energy_at_25_C_kJ_per_mol": {"ωB97M-V": -5.9, "PBE0-D3(BJ)": 3.8, "r²SCAN-D4": -18.7, "LC-ωPBE-D3(BJ)": 1.6, "ωB97M-V in C-PCM": 0.3}, "energy_without_thermal_terms_by_ωB97M-V_kJ_per_mol": -77.3, "centre": "Ge6", "centre's_charge": 1.81, "centre's_neighbours": [{"atoms": "Ge6–O5", "group": "O(Ge), which leaves", "length_ang": 1.934, "bond_order": 0.48, "charge": -0.85, "hydrogen_bonds_accepted": 1}, {"atoms": "Ge6–O7", "group": "OH", "length_ang": 1.833, "bond_order": 0.65, "charge": -0.88, "hydrogen_bonds_accepted": 1, "angle_from_the_leaving_atom": 88}, {"atoms": "Ge6–F8", "group": "F", "length_ang": 1.84, "bond_order": 0.5, "charge": -0.6, "hydrogen_bonds_accepted": 1, "angle_from_the_leaving_atom": 88}, {"atoms": "Ge6–F9", "group": "F", "length_ang": 1.815, "bond_order": 0.54, "charge": -0.62, "hydrogen_bonds_accepted": 0, "angle_from_the_leaving_atom": 175}, {"atoms": "Ge6–F10", "group": "F", "length_ang": 1.808, "bond_order": 0.55, "charge": -0.62, "hydrogen_bonds_accepted": 0, "angle_from_the_leaving_atom": 92}, {"atoms": "Ge6–O12", "group": "OH₂", "length_ang": 2.045, "bond_order": 0.37, "charge": -0.68, "hydrogen_bonds_accepted": 0, "angle_from_the_leaving_atom": 90}], "other_changing_bonds": [{"atoms": "O5–H20", "length_ang": 1.218, "bond_order": 0.41}, {"atoms": "O7–H23", "length_ang": 1.863, "bond_order": 0.07}, {"atoms": "O11–H20", "length_ang": 1.201, "bond_order": 0.42}]}], "net_reaction": {"about": "That bond's reaction with the neutral reagent, between separate molecules in the continuum with no explicit water, each at 1 mol/L but for water, which is pure. Against eight measured equilibria, ωB97M-V's net reactions are 28 kJ/mol (109%) too favourable for the four in which HF replaces a borate's OH, and 6 (47%) off on average for the rest. Against the NBS tables (Wagman et al., J. Phys. Chem. Ref. Data 11, Suppl. 2, 1982), ωB97M-V in SMD hydrates a lone HF 14 kJ/mol (43%) too weakly, and a water 4 kJ/mol (16%) too strongly, which by itself makes the side with HF too high.", "smiles": "F + [OH][Ge]([OH])([OH])[O][Ge]([OH])([F])[F] >> [OH][Ge]([F])([F])[F] + [OH][Ge]([OH])([OH])[OH]", "free_energy_at_25_C_kJ_per_mol": {"ωB97M-V": -12.0, "PBE0-D3(BJ)": -10.8, "r²SCAN-D4": -14.8, "LC-ωPBE-D3(BJ)": -11.2, "CCSD(T)": -8.1, "ωB97M-V in C-PCM": -4.5}, "energy_without_thermal_terms_by_ωB97M-V_kJ_per_mol": -1.8}, "other_saddles_or_held_points": {"about": "These are the structures' own B3LYP-D4 energies, with no thermal terms, above the reactants' complex. None is on the paths above.", "list": [{"between": ["intermediate 5", "intermediate 1"], "is_a_saddle": true, "energy_kJ_per_mol": 3.8, "changing_bonds_ang": ["Ge–O 2.69", "O–H 1.56", "O–H 1.03"]}, {"between": ["intermediate 5", "an adduct"], "is_a_saddle": true, "energy_kJ_per_mol": 5.9, "changing_bonds_ang": ["Ge–O 3.05"]}]}, "starts_in_the_search": 9974, "series": ["Ge–OGe(OH)₃, with OH or F on the centre, in which what changes is the number of F groups on the centre", "M(OH)F₂–OM(OH)₃, in which what changes is the element M", "Ge(OH)F₂–OGe(OH)₃ with each etchant"], "structures_ang": {"the separate cluster": ["O 1.131 0.783 0.868", "Ge -0.602 0.961 0.509", "O -1.094 2.506 -0.176", "O -1.677 0.795 1.894", "O -0.863 -0.346 -0.683", "Ge 0.219 -1.614 -1.197", "O 1.834 -1.576 -0.527", "F -0.522 -3.158 -0.874", "F 0.297 -1.611 -2.938", "H 1.449 1.321 1.614", "H -0.600 2.736 -0.981", "H -1.491 0.001 2.423", "H 1.917 -0.797 0.069"], "the reactants' complex": ["O 2.981 1.873 -0.773", "Ge 1.461 1.034 -0.446", "O 1.659 -0.249 0.765", "O 0.202 2.196 -0.040", "O 1.167 0.218 -2.005", "Ge -0.230 -0.395 -2.837", "O -1.804 0.271 -2.549", "F 0.095 -0.274 -4.545", "F -0.246 -2.139 -2.604", "F -2.160 1.042 -0.155", "O -0.061 -2.394 0.298", "O 0.121 0.238 3.005", "O -1.729 -0.771 1.392", "H 3.397 2.223 0.033", "H 1.199 -0.032 1.613", "H -0.711 1.796 -0.051", "H -1.954 0.573 -1.594", "H -1.944 0.010 0.709", "H 0.690 -1.760 0.360", "H -0.186 -2.545 -0.655", "H 0.010 1.168 3.265", "H 0.311 -0.242 3.827", "H -1.117 -0.378 2.084", "H -1.151 -1.464 0.903"], "saddle 1": ["O 1.192 1.012 -0.470", "Ge 1.755 -0.651 -0.210", "O 3.520 -0.732 -0.184", "O 1.127 -1.782 -1.417", "O 1.361 -1.148 1.448", "Ge -0.053 -1.473 2.410", "O -1.309 -0.294 2.648", "F -0.687 -3.084 2.174", "F 0.657 -1.717 4.004", "F -1.205 -1.513 -0.057", "O -0.860 1.846 1.132", "O -0.358 1.209 -2.720", "O -2.166 0.505 -0.809", "H 0.701 1.103 -1.327", "H 3.924 -0.296 -0.952", "H 0.174 -1.915 -1.226", "H -1.152 0.540 2.116", "H -1.675 -0.579 -0.411", "H -0.814 2.745 1.491", "H -0.010 1.675 0.656", "H -0.166 0.567 -3.423", "H -0.437 2.067 -3.166", "H -1.893 1.150 -0.108", "H -1.626 0.767 -1.598"], "intermediate 1": ["O 1.295 0.812 3.402", "Ge 0.907 0.128 1.818", "O 2.344 -0.293 0.851", "O -0.027 -1.357 2.127", "O -0.217 1.133 0.907", "Ge -0.028 1.951 -0.669", "O 0.217 1.072 -2.214", "F -0.123 3.719 -0.633", "F 1.802 2.071 -0.495", "F -1.867 1.906 -0.897", "O 1.105 -1.475 -1.493", "O -0.956 -2.203 -0.204", "O -2.882 -0.611 -0.734", "H 1.933 1.544 3.348", "H 2.607 0.492 0.329", "H 0.408 -1.993 2.720", "H -0.636 0.922 -2.655", "H -3.319 -0.813 -1.576", "H 1.694 -1.231 -0.749", "H 0.845 -0.603 -1.875", "H -2.561 0.315 -0.817", "H -1.731 -1.562 -0.441", "H -0.131 -1.936 -0.785", "H -0.681 -1.989 0.737"], "saddle 2": ["O -1.223 -0.138 -1.792", "Ge -0.753 1.119 -0.599", "O -0.013 2.542 -1.331", "O -2.357 1.447 0.101", "O 0.265 0.479 0.692", "Ge 1.685 -0.606 0.463", "O 0.990 -2.271 0.591", "F 2.099 -0.343 2.208", "F 3.447 -0.765 0.174", "F 1.541 -0.411 -1.364", "O -1.487 -2.273 -0.211", "O 2.529 2.280 -0.321", "O -2.942 -0.986 1.429", "H -0.450 -0.373 -2.337", "H 0.936 2.576 -1.041", "H -2.373 2.233 0.671", "H 1.522 -2.946 0.138", "H -2.838 -0.069 1.083", "H -1.445 -1.575 -0.935", "H -0.529 -2.344 0.137", "H -2.591 -0.960 2.333", "H 3.261 2.268 -0.958", "H -2.065 -1.820 0.527", "H 2.792 2.937 0.343"], "intermediate 2": ["O -2.917 0.952 -1.240", "Ge -1.875 0.886 0.188", "O -1.667 2.597 0.593", "O -2.611 -0.056 1.530", "O -0.396 -0.005 -0.139", "Ge 0.960 -0.291 1.105", "O -0.375 -1.284 2.334", "F 0.404 1.191 2.040", "F 1.294 -1.923 0.377", "F 2.187 -0.625 2.403", "O 2.208 0.631 0.070", "O 2.423 -0.003 -2.294", "O 0.081 -0.899 -2.614", "H -3.163 0.071 -1.566", "H -0.942 2.682 1.239", "H -3.233 0.447 2.080", "H -0.389 -2.238 2.144", "H -1.306 -0.953 2.195", "H 2.360 0.300 -1.245", "H 3.077 0.641 0.504", "H 1.486 -0.398 -2.523", "H 2.551 0.793 -2.839", "H 0.050 -1.868 -2.648", "H -0.207 -0.650 -1.694"], "saddle 3": ["O -2.904 0.727 -1.359", "Ge -1.905 0.747 0.090", "O -1.658 2.460 0.415", "O -2.583 -0.186 1.452", "O -0.385 -0.164 -0.184", "Ge 1.052 -0.352 1.115", "O -0.336 -1.444 2.168", "F 0.337 1.125 1.942", "F 1.507 -1.898 0.310", "F 2.106 -0.694 2.548", "O 2.285 0.598 0.164", "O 2.587 0.001 -2.449", "O 0.113 -0.844 -2.456", "H -3.209 -0.164 -1.597", "H -0.945 2.562 1.072", "H -3.183 0.318 2.027", "H -1.258 -1.074 2.097", "H -0.114 -1.482 3.115", "H 2.543 0.286 -1.498", "H 2.210 1.546 0.351", "H 1.075 -0.558 -2.573", "H 2.733 0.813 -2.959", "H 0.101 -1.812 -2.537", "H -0.166 -0.511 -1.256"], "intermediate 3": ["O 2.986 1.371 0.171", "Ge 1.727 0.495 -0.697", "O 1.891 -1.270 -0.568", "O 1.684 1.155 -2.321", "O 0.106 0.788 0.059", "Ge -1.709 0.773 -0.810", "O -1.778 -1.190 -0.421", "F -1.589 2.547 -1.109", "F -2.305 1.055 0.877", "F -3.402 0.618 -1.427", "O 0.123 0.295 2.620", "O -0.893 0.412 -2.410", "O -0.058 -2.158 1.206", "H 3.283 0.910 0.974", "H 2.782 -1.601 -0.774", "H 0.767 0.974 -2.654", "H -1.107 -1.583 0.261", "H 0.012 -1.461 1.891", "H 0.091 0.667 1.066", "H -2.666 -1.490 -0.161", "H 0.743 -2.024 0.654", "H 0.917 0.583 3.098", "H -0.629 0.662 3.113", "H -0.975 -0.527 -2.636"], "saddle 4": ["O 1.674 2.109 -0.836", "Ge 1.930 0.735 0.219", "O 3.134 0.992 1.480", "O 2.358 -0.782 -0.592", "O 0.300 0.369 0.932", "Ge -1.636 0.946 0.346", "O -0.911 2.471 -0.378", "F -1.781 1.672 2.001", "F -3.357 1.300 -0.063", "F -2.063 -0.686 1.049", "O 0.063 -1.912 -1.491", "O -1.324 0.058 -1.308", "O -0.852 -3.107 0.687", "H 0.709 2.374 -0.771", "H 3.096 1.888 1.857", "H 3.245 -0.792 -0.991", "H -1.016 3.218 0.233", "H -1.380 -2.315 0.921", "H -0.626 -0.907 -1.402", "H 0.981 -1.621 -1.265", "H -1.498 -3.820 0.564", "H -1.095 0.682 -2.016", "H 0.284 -0.386 1.547", "H -0.235 -2.485 -0.723"], "intermediate 4": ["O 1.383 1.089 -2.173", "Ge 1.874 0.571 -0.578", "O 3.280 1.363 0.130", "O 2.253 -1.167 -0.593", "O 0.400 0.841 0.448", "Ge -1.657 1.039 -0.109", "O -1.087 1.876 -1.653", "F -3.435 1.221 -0.385", "F -1.579 2.592 0.838", "F -1.910 0.150 1.479", "O -0.475 -1.954 2.397", "O -1.537 -0.621 -0.946", "O -0.044 -2.419 -0.088", "H 0.442 1.439 -2.116", "H 3.198 2.332 0.152", "H 2.992 -1.408 -0.007", "H -1.099 2.839 -1.536", "H -0.685 -1.668 -0.485", "H -0.175 -2.347 0.926", "H -1.064 -1.187 2.219", "H 0.881 -2.088 -0.275", "H -1.448 -0.518 -1.906", "H 0.515 0.625 1.390", "H -1.021 -2.601 2.870"], "saddle 5": ["O 1.587 2.194 -0.980", "Ge 1.929 0.985 0.244", "O 3.175 1.680 1.290", "O 2.487 -0.589 -0.416", "O 0.378 0.626 1.036", "Ge -2.023 0.895 -0.231", "O -2.167 -0.621 0.747", "F -1.265 -0.112 -1.586", "F -3.595 0.997 -1.066", "F -2.549 1.892 1.215", "O 0.507 -1.976 -1.347", "O -1.095 2.306 -0.885", "O -0.545 -2.749 0.782", "H 0.597 2.276 -1.067", "H 3.581 1.024 1.881", "H 3.345 -0.550 -0.873", "H -2.476 -0.395 1.640", "H -1.067 -3.565 0.725", "H -0.151 -1.253 -1.557", "H 1.352 -1.494 -1.060", "H -1.202 -2.001 0.828", "H -1.263 3.080 -0.323", "H 0.347 -0.240 1.476", "H 0.112 -2.410 -0.470"], "the products' complex": ["O 1.598 2.251 -0.498", "Ge 2.199 0.951 0.534", "O 3.815 1.498 1.007", "O 2.352 -0.611 -0.352", "O 1.199 0.606 1.940", "Ge -2.061 0.946 -0.224", "O -1.465 0.745 1.453", "F -1.119 2.530 -0.330", "F -3.573 1.831 -0.465", "F -2.998 -0.639 -0.129", "O 0.212 -1.766 -1.238", "O -1.243 0.331 -1.708", "O -1.302 -2.681 0.596", "H 0.624 2.372 -0.434", "H 4.359 0.788 1.386", "H 3.012 -0.582 -1.066", "H -1.855 -0.044 1.866", "H -1.636 -3.578 0.437", "H -0.355 -0.968 -1.511", "H 1.067 -1.368 -0.858", "H -2.059 -2.080 0.422", "H -0.674 1.014 -2.100", "H 0.227 0.666 1.748", "H -0.324 -2.213 -0.476"], "saddle 6": ["O 1.658 2.041 -0.269", "Ge 2.054 0.474 0.429", "O 3.634 0.583 1.228", "O 2.271 -0.822 -0.795", "O 0.746 -0.047 1.492", "Ge -2.181 1.055 -0.090", "O -1.012 2.435 -0.201", "F -2.659 1.616 1.574", "F -3.725 1.502 -0.837", "F -2.479 -0.613 0.532", "O -0.012 -1.849 -1.446", "O -1.405 0.255 -1.559", "O -0.566 -2.463 1.005", "H 0.673 2.184 -0.288", "H 3.713 1.370 1.793", "H 2.939 -0.621 -1.472", "H -1.157 3.063 0.526", "H -0.665 -3.335 1.417", "H -0.612 -0.998 -1.517", "H 0.928 -1.491 -1.318", "H -1.432 -2.012 1.063", "H -0.933 0.909 -2.100", "H 0.464 -0.982 1.379", "H -0.240 -2.253 -0.545"], "intermediate 5": ["O -1.802 0.215 3.234", "Ge -1.646 -0.133 1.500", "O -2.646 -1.572 1.238", "O -2.213 1.270 0.547", "O 0.019 -0.334 1.005", "Ge 0.889 -1.639 0.086", "O 2.420 -0.395 -0.004", "F -0.507 -2.818 0.057", "F 1.852 -2.707 -1.018", "F 1.613 -2.412 1.545", "O 1.850 2.071 -0.291", "O 0.164 -0.870 -1.620", "O -0.541 1.638 -1.533", "H -1.439 1.084 3.472", "H -2.107 -2.238 0.763", "H -3.140 1.516 0.705", "H 3.082 -0.655 -0.668", "H -0.891 2.054 -2.336", "H 2.208 0.608 -0.140", "H 2.487 2.548 -0.846", "H 0.711 -1.047 -2.404", "H -0.094 0.112 -1.630", "H 1.001 2.069 -0.797", "H -1.271 1.636 -0.864"], "saddle 7": ["O -1.548 0.716 2.967", "Ge -1.377 -0.220 1.478", "O -1.871 -1.846 1.949", "O -2.301 0.493 0.129", "O 0.305 -0.177 0.889", "Ge 1.222 -1.473 -0.217", "O 2.636 -0.307 -0.274", "F -0.349 -2.430 -0.260", "F 1.968 -2.662 -1.368", "F 1.773 -2.396 1.237", "O 1.347 1.933 0.385", "O 0.470 -0.567 -1.889", "O -0.558 1.836 -1.505", "H -1.512 1.675 2.815", "H -1.510 -2.479 1.299", "H -3.228 0.687 0.346", "H 3.234 -0.544 -0.999", "H -0.887 2.344 -2.263", "H 0.772 2.199 -0.378", "H 0.781 0.934 0.735", "H -0.247 -1.089 -2.289", "H 0.106 0.366 -1.780", "H 2.119 1.464 -0.019", "H -1.344 1.543 -0.987"]}, "run_times": ["search by a learned potential (OrbMol-v2) plus a model of solvation (24 atoms): 876 s on 32 vCPUs (AMD EPYC).", "convergence of saddles, with the descents to their ends, by B3LYP-D4 in C-PCM water, in PySCF, 9 runs (24 atoms): 429 to 2,606 s each on 8 vCPUs (AMD EPYC, Intel Xeon).", "relaxation of the lowest candidates by B3LYP-D4 in C-PCM water, in PySCF, 9 runs (13 to 24 atoms): 162 to 640 s each on 8 vCPUs (AMD EPYC).", "vibrations by B3LYP-D4 in C-PCM water, in PySCF, 15 runs (13 to 24 atoms): 226 to 1,278 s each on 16 vCPUs (AMD EPYC, Intel Xeon).", "def2-TZVPD single points in PySCF, in four functionals in SMD water, and in ωB97M-V also in C-PCM and a vacuum, 15 runs (24 atoms): 575 to 788 s each on 8 vCPUs (AMD EPYC).", "search by a learned potential (OrbMol-v2) plus a model of solvation, 3 runs (11 to 13 atoms): 103 to 238 s each on 16 vCPUs (AMD EPYC).", "relaxation of the lowest candidates by B3LYP-D4 in C-PCM water, in PySCF, 8 runs (2 to 11 atoms): 12 to 117 s each on 4 vCPUs (AMD EPYC, Intel Xeon).", "vibrations by B3LYP-D4 in C-PCM water, in PySCF, 5 runs (2 to 11 atoms): 7 to 126 s each on 4 vCPUs (AMD EPYC, Intel Xeon).", "def2-TZVPD single points in PySCF, in four functionals in SMD water, and in ωB97M-V also in C-PCM and a vacuum, 6 runs (2 to 13 atoms): 11 to 304 s each on 4 vCPUs (AMD EPYC, Intel Xeon).", "search by a learned potential (OrbMol-v2) plus a model of solvation, 3 runs (2 to 9 atoms): 11 to 198 s each on 4 vCPUs (AMD EPYC, Intel Xeon)."]}